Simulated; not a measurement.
{"formula": "ThAu2Ge2", "space_group": "I4/mmm", "property": "optical response and colour of a metal", "method": {"name": "r²SCAN", "program": "dft", "known_error": "In our tests on 21 metals, its reflectance near 633 nm missed the measured one by 4 percentage points in the median, but by 19 to 28 in copper, TiN and AuAl₂, and in an earlier test by 38 in VN."}, "notes": ["The spectrum is that of independent particles, without local fields or spin–orbit coupling. The free electrons' damping isn't calculated, but taken as 0.1 eV. The transitions between bands are smeared by 0.1 eV, and their lifetimes, which would smooth peaks and dips, are left out.", "A reflectance is a flat surface's at normal incidence, and the colour is that of its mirror reflection in daylight. They and ε are means over polarisations. The film is free-standing and has that mean ε, and the sunlight is AM1.5G. The sphere is far smaller than the wavelength, and a value for a range is a mean over photon energy.", "r²SCAN puts the filled d bands of Au too high, so any transitions from them begin too low, in a true metal by some tenths of an eV.", "The lowest plasmon is taken as the first energy at which ε₁ rises through zero with an ε₂ under 2, or under 5 if that zero is sharp. The strongest peak of energy loss can lie far higher. Over 8 eV ε₁ often grazes zero, so the plasmon can be many eV wide, and another zero could have counted. Its energy hasn't been tested against measurement."], "structure": {"cell": {"a": 4.454, "c": 10.298}, "sites": [["Th", "2a", 0, 0, 0], ["Au", "4d", 0, 0.5, 0.25], ["Ge", "4e", 0, 0, 0.3831]], "relaxed_in": "r²SCAN", "starting_structure": "a calculated one from the Materials Project"}, "values": {"unscreened_plasma_energy_of_free_electrons_eV": 4.04, "least_unscreened_plasma_energy_over_polarisations_eV": 3.53, "polarisation_of_plasmon_and_onset": "across c", "lowest_plasmon_eV": 13.44, "interband_onset_eV": null, "reflectance_percent": {"450 nm": 56, "550 nm": 57, "633 nm": 56, "650 nm": 56}, "permittivity_at_633_nm": {"ε1": 3.1, "ε2": 23}, "interband_ε2": {"0.5 eV": 48, "0.75 eV": 36, "1 eV": 36, "1.25 eV": 30, "1.5 eV": 24, "2 eV": 23, "3 eV": 15, "5 eV": 8.5}, "colour_CIELAB": {"L*": 80, "a*": -1, "b*": 1, "C*": 1}, "sunlight_absorbed_by_an_opaque_piece_percent": 42, "daylight_through_a_10_nm_film_percent": 19, "width_of_hyperbolic_range_eV": 0.0, "absorption_of_a_small_sphere_in_water_um2_per_um3": {"400 to 700 nm": 13, "700 to 1350 nm": 4.8}, "mean_interband_ε2_from_800_to_2500_nm": 35}, "ground_state": {"method": "r²SCAN", "program": "dft", "energy_above_hull_meV_per_atom": 72, "magnetic_order": "none"}, "notes_on_the_results": {"notes": ["The free electrons' plasma energy is 4.04 eV (4.3 across c and 3.5 along c). The plasmon is given for light polarised across c, where the crystal conducts best. That polarisation's ε₁ first rises through zero at 0.90 eV, but with an ε₂ of 28 that is too damped to count as a plasmon. The lowest zero that is sharp, or has little loss, is the plasmon at 13.44 eV.", "For light polarised across c, the ε₂ of the transitions between bands is already over 1 at 0.3 eV, the lowest energy that is looked at, so no onset is given. A clear window, in which it stays under 1 just above the plasmon, is looked for only where the plasmon lies under 5 eV.", "At 633 nm, by axis, ε is 8.0 + 25i across c and −6.7 + 21i along c. Depending on the polarisation, it reflects 53% across c and 61% along c, a contrast of 8 points.", "The absorption of a small sphere of it in water has no strong, clear peak between 0.5 and 5 eV, but rises to 57 μm² per μm³ by 5 eV. The sphere's plasmon needs ε₁ near −3.5 and a small ε₂.", "From 0.94 eV to 2.49 eV, ε₁ is negative for one polarisation and positive for another, and that is the widest of several such stretches. But to count as hyperbolic it has to be larger in size than ε₂ in both, and no such range is 0.05 eV wide. Within that stretch it comes nearest at 1.88 eV, where ε is 8.4 + 24i across c and −7.3 + 23i along c."]}, "run_times": {"this_property": ["r²SCAN single point with independent-particle optics (5 atoms, 600 k-points, 42 empty bands): 4.2 min on 4 vCPUs (AMD EPYC)."]}}